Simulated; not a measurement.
{"material": "amorphous Zr₀.₉Al₀.₁O₁.₆₇N₀.₁₉ on Si", "family": "amorphous insulators on silicon, germanium and other cubic channels", "design": {"channel": "Si", "host": "Zr", "guest": "Al", "share": 0.1, "nitrogen": 0.1}, "what": "one periodic stack of amorphous Zr₀.₉Al₀.₁O₁.₆₇N₀.₁₉ and Si(001), with two interfaces", "formula": "Al4Zr36N10O79Si88", "method": "A stack is periodic, with two abrupt interfaces on Si(001), and has no native oxide, interlayer, hydrogen or fixed charge. The insulator has just enough extra anions to take the electrons of the faces' cut bonds. The insulator was melted and quenched between the faces by the learned potential PET-MAD, with every mass set to 25 u, under restraints that keep the channel whole, its back bonds free of anions, the anions apart and the film unpolarised. Then r²SCAN relaxed it for up to about eight steps at one k-point, with the channel's inner planes held, and lined up the two sides by the potentials at their atoms. The insulator's edges are medians over 6 cells of the glass alone, which PET-MAD quenched and r²SCAN relaxed. They are from PBE0 with 1/ε∞ of exact exchange, in one snapshot of PET-MAD's zero-point and 300 K vibrations. The channel's edges are HSE06's at r²SCAN's lattice, with the valence edge raised as spin–orbit coupling raises r²SCAN's. The code is our DFT code, but for the channel's lattice and spin–orbit shift and the glass's ε∞, which are VASP's.", "check_against_measurements": {"summary": "This method failed its check, against internal photoemission from one group on 12 channels and photoemission from seven groups on silicon. Between channels, a change in the insulator's conduction edge over the channel's valence edge was 0.68 eV off (root mean square), where 0.5 was allowed and predicting no change gives 0.70. A change of insulator was 0.69 eV off for electrons, against 0.64, and 0.87 for holes, against 0.92. Without silica, both were about twice as far off as predicting no change. Against internal photoemission, the conduction edges of insulators other than silica lay 0.5 eV too low on silicon, on average, and 0.5 eV too high on germanium. Barriers for holes were 0.7 eV too high on average, and Al₂O₃'s and HfO₂'s on silicon 0.9 to 2.3 eV too high. Nine of the alloy channels weren't compared, SiGe among them. The channel's gap, which the barrier for electrons subtracts, is unchecked, as are the density, the permittivity and the bonds.", "properties": {}}, "caveats": ["The potential feels no long-range field, and it sets where the ions near the interface end up, and so the interface's dipole. Melting eight pairs again in r²SCAN moved their mean barriers by up to 0.7 eV, and the standard errors leave that out.", "A stack has a gap if r²SCAN gives it over 0.3 eV at its one k-point. The others are averaged in, and the mean is unsound if they are the majority.", "By our own rule, a cell is partly crystallised if its cations' strongest Bragg peak is over half a perfect crystal's. Glassy ones have 0.15 to 0.4 of it, and some lie between.", "The hybrid's gaps of these glasses can miss those of real films by about 2 eV either way. Silica's is 9.9 eV against a measured 8.9 (Afanas'ev and Stesmans, 2000)."], "why_null": "On silicon, melts by this potential put the conduction edges of Al₂O₃, AlN and ZrO₂ 0.9 to 1.7 eV below those from internal photoemission, so such melts' barriers are left null where the cations are mostly Al or mostly Zr.", "against_photoemission": "This very pair wasn't compared. In the check's ZrO₂ on Si, the insulator's conduction edge over the channel's valence edge is 0.57 eV below the median of 3 series of measurements (whose values span 1.0 eV), and the barrier for holes is 0.30 eV above the median of 3 series of measurements (whose values span 0.6 eV). Nitrogen moves the valence edge, and this design may miss by another amount.", "this_stack": {"electron_barrier_ev": null, "hole_barrier_ev": null, "r2scan_gap_at_one_k_point_ev": 0.041}, "mean_of_all_stacks": {"electron_barrier_ev": null, "hole_barrier_ev": null, "percent_with_a_gap": 70.0}, "partly_crystallised": false, "strongest_bragg_peak_of_the_cations": 0.252, "mean_atom_of_the_channel_faces": {"bonds_to_insulator_anions": 1.875, "bonds_to_insulator_cations": 0.0, "bonds_along_the_face": 0.125, "share_with_under_four_bonds": 0.0}, "largest_force_left_ev_angstrom": 0.654, "quench_ps": 13.8, "structure_from_learned_potential": {"lattice_angstrom": [[10.88, 0.0, 0.0], [0.0, 10.88, 0.0], [0.0, 0.0, 30.277]], "sites_fractional": [["Si", 0.9529, 0.9889, 0.4557], ["Si", 0.2812, 0.2461, 0.4516], ["Si", 0.0266, 0.5352, 0.4504], ["Si", 0.2321, 0.7406, 0.4498], ["Si", 0.5382, 0.0318, 0.4511], ["Si", 0.7338, 0.2484, 0.4503], ["Si", 0.4717, 0.4701, 0.4504], ["Si", 0.7774, 0.7563, 0.4505], ["Si", 0.1286, 0.369, 0.4113], ["Si", 0.3892, 0.1235, 0.4023], ["Si", 0.1166, 0.8857, 0.4092], ["Si", 0.3709, 0.6228, 0.4067], ["Si", 0.6222, 0.3804, 0.4043], ["Si", 0.867, 0.1289, 0.4047], ["Si", 0.6299, 0.8711, 0.4088], ["Si", 0.886, 0.63, 0.4019], ["Si", 0.0018, 0.2514, 0.3621], ["Si", 0.25, 0.0002, 0.3615], ["Si", 0.0063, 0.7586, 0.3589], ["Si", 0.2472, 0.4958, 0.3614], ["Si", 0.5051, 0.2534, 0.3578], ["Si", 0.7471, 0.9983, 0.3601], ["Si", 0.4999, 0.7496, 0.3623], ["Si", 0.7527, 0.5029, 0.3602], ["Si", 0.125, 0.125, 0.3144], ["Si", 0.375, 0.375, 0.3144], ["Si", 0.125, 0.625, 0.3144], ["Si", 0.375, 0.875, 0.3144], ["Si", 0.625, 0.125, 0.3144], ["Si", 0.875, 0.375, 0.3144], ["Si", 0.625, 0.625, 0.3144], ["Si", 0.875, 0.875, 0.3144], ["Si", 0.0, 0.0, 0.2695], ["Si", 0.25, 0.25, 0.2695], ["Si", 0.0, 0.5, 0.2695], ["Si", 0.25, 0.75, 0.2695], ["Si", 0.5, 0.0, 0.2695], ["Si", 0.75, 0.25, 0.2695], ["Si", 0.5, 0.5, 0.2695], ["Si", 0.75, 0.75, 0.2695], ["Si", 0.125, 0.375, 0.2246], ["Si", 0.375, 0.125, 0.2246], ["Si", 0.125, 0.875, 0.2246], ["Si", 0.375, 0.625, 0.2246], ["Si", 0.625, 0.375, 0.2246], ["Si", 0.875, 0.125, 0.2246], ["Si", 0.625, 0.875, 0.2246], ["Si", 0.875, 0.625, 0.2246], ["Si", 0.0, 0.25, 0.1797], ["Si", 0.25, 0.0, 0.1797], ["Si", 0.0, 0.75, 0.1797], ["Si", 0.25, 0.5, 0.1797], ["Si", 0.5, 0.25, 0.1797], ["Si", 0.75, 0.0, 0.1797], ["Si", 0.5, 0.75, 0.1797], ["Si", 0.75, 0.5, 0.1797], ["Si", 0.125, 0.125, 0.1347], ["Si", 0.375, 0.375, 0.1347], ["Si", 0.125, 0.625, 0.1347], ["Si", 0.375, 0.875, 0.1347], ["Si", 0.625, 0.125, 0.1347], ["Si", 0.875, 0.375, 0.1347], ["Si", 0.625, 0.625, 0.1347], ["Si", 0.875, 0.875, 0.1347], ["Si", 0.0023, 0.0017, 0.0872], ["Si", 0.2458, 0.251, 0.091], ["Si", 0.0037, 0.5009, 0.0905], ["Si", 0.254, 0.7453, 0.0863], ["Si", 0.5021, 0.9971, 0.088], ["Si", 0.7519, 0.2454, 0.0897], ["Si", 0.5025, 0.4992, 0.0905], ["Si", 0.7469, 0.7529, 0.0906], ["Si", 0.1254, 0.3758, 0.0442], ["Si", 0.3759, 0.1322, 0.0476], ["Si", 0.1264, 0.8722, 0.0417], ["Si", 0.3871, 0.6166, 0.0404], ["Si", 0.6268, 0.3722, 0.047], ["Si", 0.8763, 0.1308, 0.0407], ["Si", 0.625, 0.8682, 0.0408], ["Si", 0.8748, 0.6268, 0.0491], ["Si", 0.9618, 0.3006, 0.9971], ["Si", 0.2631, 0.0024, 0.0017], ["Si", 0.9717, 0.7639, 0.9997], ["Si", 0.3055, 0.4383, 0.0049], ["Si", 0.4734, 0.2813, 0.0023], ["Si", 0.7689, 0.9808, 0.9973], ["Si", 0.5495, 0.7003, 0.9939], ["Si", 0.7545, 0.4991, 0.0041], ["N", 0.9609, 0.1542, 0.6074], ["O", 0.5134, 0.2414, 0.9522], ["Zr", 0.3833, 0.8704, 0.9175], ["O", 0.2603, 0.7894, 0.7144], ["Zr", 0.2957, 0.9811, 0.5211], ["Zr", 0.6216, 0.4041, 0.8439], ["N", 0.6592, 0.5967, 0.9762], ["O", 0.8716, 0.8727, 0.9882], ["N", 0.4575, 0.8946, 0.6797], ["O", 0.9263, 0.2594, 0.7639], ["Zr", 0.6323, 0.0623, 0.7862], ["Zr", 0.6488, 0.6364, 0.9034], ["N", 0.8386, 0.5323, 0.7721], ["Zr", 0.6657, 0.634, 0.7711], ["Zr", 0.3545, 0.1201, 0.8453], ["O", 0.4193, 0.431, 0.8221], ["Zr", 0.401, 0.8868, 0.7529], ["O", 0.2114, 0.9093, 0.7847], ["O", 0.7499, 0.2707, 0.882], ["Zr", 0.0283, 0.5518, 0.8045], ["O", 0.0506, 0.7836, 0.8566], ["O", 0.9631, 0.708, 0.648], ["Zr", 0.7795, 0.5254, 0.5323], ["N", 0.5962, 0.6091, 0.8334], ["O", 0.0111, 0.6844, 0.9566], ["Zr", 0.1363, 0.9381, 0.7215], ["O", 0.3073, 0.0351, 0.7205], ["N", 0.806, 0.0341, 0.7616], ["O", 0.2932, 0.2196, 0.7872], ["Zr", 0.4469, 0.4352, 0.5522], ["Zr", 0.7765, 0.0873, 0.6309], ["O", 0.0171, 0.2631, 0.9486], ["O", 0.2745, 0.6052, 0.6657], ["Zr", 0.0474, 0.9837, 0.603], ["O", 0.8822, 0.91, 0.601], ["O", 0.7578, 0.7771, 0.9037], ["O", 0.5206, 0.1824, 0.7314], ["Al", 0.8494, 0.8704, 0.7611], ["O", 0.0723, 0.5847, 0.7345], ["O", 0.9614, 0.0005, 0.9084], ["O", 0.9873, 0.2459, 0.8665], ["Zr", 0.8504, 0.8924, 0.8668], ["O", 0.2069, 0.6233, 0.8011], ["Zr", 0.9205, 0.6384, 0.7039], ["O", 0.2579, 0.2422, 0.885], ["O", 0.2709, 0.4788, 0.5475], ["O", 0.3883, 0.0029, 0.5779], ["O", 0.4059, 0.7908, 0.8579], ["O", 0.5839, 0.6341, 0.6982], ["O", 0.8683, 0.8678, 0.4681], ["O", 0.4783, 0.2595, 0.551], ["O", 0.0545, 0.1039, 0.7233], ["O", 0.507, 0.7419, 0.9427], ["O", 0.3265, 0.2319, 0.6548], ["Zr", 0.4362, 0.1046, 0.6769], ["Zr", 0.5454, 0.1, 0.5608], ["Zr", 0.3931, 0.6311, 0.8299], ["O", 0.2594, 0.1428, 0.4901], ["O", 0.0957, 0.3934, 0.7957], ["O", 0.7072, 0.0423, 0.9537], ["Zr", 0.6368, 0.8275, 0.6859], ["O", 0.7033, 0.7304, 0.6304], ["Al", 0.8927, 0.1327, 0.7249], ["O", 0.1351, 0.6327, 0.4674], ["O", 0.0914, 0.3334, 0.6885], ["O", 0.5311, 0.5089, 0.4976], ["O", 0.1856, 0.0741, 0.9642], ["O", 0.0101, 0.5177, 0.8735], ["Zr", 0.8652, 0.161, 0.8255], ["O", 0.4454, 0.7099, 0.6104], ["O", 0.1086, 0.4302, 0.6158], ["Zr", 0.9471, 0.3346, 0.6419], ["O", 0.1649, 0.9175, 0.6503], ["N", 0.8566, 0.406, 0.9756], ["O", 0.7872, 0.3141, 0.4955], ["O", 0.7349, 0.1211, 0.5633], ["Al", 0.1191, 0.9176, 0.8317], ["O", 0.8882, 0.3868, 0.5766], ["Zr", 0.5637, 0.5915, 0.6321], ["O", 0.5799, 0.1025, 0.6291], ["Zr", 0.0928, 0.1208, 0.9091], ["O", 0.5938, 0.881, 0.7546], ["N", 0.3022, 0.4136, 0.7264], ["O", 0.4607, 0.0339, 0.8957], ["Zr", 0.0897, 0.4506, 0.5497], ["N", 0.8198, 0.2232, 0.6808], ["O", 0.8155, 0.7932, 0.8105], ["Zr", 0.9053, 0.2113, 0.5406], ["O", 0.9629, 0.5043, 0.4984], ["O", 0.7768, 0.7491, 0.7275], ["O", 0.296, 0.8177, 0.4892], ["O", 0.2757, 0.5655, 0.8807], ["O", 0.7615, 0.4978, 0.8848], ["O", 0.6314, 0.5085, 0.5757], ["Zr", 0.2594, 0.606, 0.7348], ["O", 0.9919, 0.8316, 0.7366], ["Zr", 0.3506, 0.401, 0.896], ["Zr", 0.3215, 0.7936, 0.6488], ["O", 0.4892, 0.9998, 0.5012], ["O", 0.9588, 0.0715, 0.5003], ["O", 0.4493, 0.0147, 0.8005], ["O", 0.3795, 0.9269, 0.9828], ["O", 0.6061, 0.4429, 0.7621], ["O", 0.2143, 0.0038, 0.8692], ["O", 0.8514, 0.4698, 0.6821], ["O", 0.3741, 0.36, 0.4681], ["O", 0.7381, 0.6612, 0.4889], ["Zr", 0.9003, 0.3818, 0.9043], ["O", 0.9854, 0.0092, 0.8227], ["O", 0.7591, 0.9584, 0.6762], ["O", 0.5124, 0.2345, 0.8528], ["O", 0.42, 0.6875, 0.7657], ["N", 0.7211, 0.0377, 0.85], ["O", 0.7071, 0.2531, 0.7948], ["Zr", 0.7807, 0.3741, 0.7405], ["O", 0.525, 0.4607, 0.8999], ["O", 0.1398, 0.9405, 0.552], ["O", 0.4333, 0.4499, 0.6221], ["O", 0.0759, 0.2864, 0.5308], ["O", 0.8694, 0.641, 0.567], ["O", 0.2684, 0.4475, 0.953], ["Al", 0.8536, 0.75, 0.6083], ["Zr", 0.1378, 0.2762, 0.7487], ["Zr", 0.1196, 0.6685, 0.9031], ["O", 0.6368, 0.1399, 0.4666], ["Zr", 0.6194, 0.1355, 0.9049], ["O", 0.2258, 0.7908, 0.9292], ["Zr", 0.2651, 0.4089, 0.6544], ["Zr", 0.4311, 0.3321, 0.7631]]}, "structure_after_r2scan": {"lattice_angstrom": [[10.88, 0.0, 0.0], [0.0, 10.88, 0.0], [0.0, 0.0, 30.277]], "sites_fractional": [["Si", 0.951, 0.9906, 0.4551], ["Si", 0.2788, 0.2467, 0.4492], ["Si", 0.0255, 0.539, 0.4489], ["Si", 0.2328, 0.7451, 0.4487], ["Si", 0.5355, 0.0331, 0.45], ["Si", 0.7336, 0.2496, 0.4481], ["Si", 0.47, 0.4723, 0.4477], ["Si", 0.7763, 0.7564, 0.4489], ["Si", 0.1261, 0.3707, 0.4104], ["Si", 0.3872, 0.1221, 0.4008], ["Si", 0.1156, 0.8894, 0.4085], ["Si", 0.3703, 0.6262, 0.405], ["Si", 0.6229, 0.3826, 0.4025], ["Si", 0.8682, 0.1301, 0.4032], ["Si", 0.6276, 0.8719, 0.4081], ["Si", 0.8842, 0.6305, 0.4002], ["Si", 0.0022, 0.2521, 0.3613], ["Si", 0.2492, 0.9998, 0.3607], ["Si", 0.0068, 0.7596, 0.3589], ["Si", 0.2468, 0.4964, 0.3612], ["Si", 0.5047, 0.253, 0.3577], ["Si", 0.747, 0.998, 0.3601], ["Si", 0.5003, 0.7503, 0.3614], ["Si", 0.7531, 0.5034, 0.3591], ["Si", 0.125, 0.125, 0.3144], ["Si", 0.375, 0.375, 0.3144], ["Si", 0.125, 0.625, 0.3144], ["Si", 0.375, 0.875, 0.3144], ["Si", 0.625, 0.125, 0.3144], ["Si", 0.875, 0.375, 0.3144], ["Si", 0.625, 0.625, 0.3144], ["Si", 0.875, 0.875, 0.3144], ["Si", 0.0, 0.0, 0.2695], ["Si", 0.25, 0.25, 0.2695], ["Si", 0.0, 0.5, 0.2695], ["Si", 0.25, 0.75, 0.2695], ["Si", 0.5, 0.0, 0.2695], ["Si", 0.75, 0.25, 0.2695], ["Si", 0.5, 0.5, 0.2695], ["Si", 0.75, 0.75, 0.2695], ["Si", 0.125, 0.375, 0.2246], ["Si", 0.375, 0.125, 0.2246], ["Si", 0.125, 0.875, 0.2246], ["Si", 0.375, 0.625, 0.2246], ["Si", 0.625, 0.375, 0.2246], ["Si", 0.875, 0.125, 0.2246], ["Si", 0.625, 0.875, 0.2246], ["Si", 0.875, 0.625, 0.2246], ["Si", 0.0, 0.25, 0.1797], ["Si", 0.25, 0.0, 0.1797], ["Si", 0.0, 0.75, 0.1797], ["Si", 0.25, 0.5, 0.1797], ["Si", 0.5, 0.25, 0.1797], ["Si", 0.75, 0.0, 0.1797], ["Si", 0.5, 0.75, 0.1797], ["Si", 0.75, 0.5, 0.1797], ["Si", 0.125, 0.125, 0.1347], ["Si", 0.375, 0.375, 0.1347], ["Si", 0.125, 0.625, 0.1347], ["Si", 0.375, 0.875, 0.1347], ["Si", 0.625, 0.125, 0.1347], ["Si", 0.875, 0.375, 0.1347], ["Si", 0.625, 0.625, 0.1347], ["Si", 0.875, 0.875, 0.1347], ["Si", 0.9973, 0.0045, 0.0875], ["Si", 0.2433, 0.2501, 0.0912], ["Si", 0.9987, 0.5043, 0.0909], ["Si", 0.2497, 0.7503, 0.0875], ["Si", 0.4986, 0.999, 0.0877], ["Si", 0.7488, 0.2471, 0.0892], ["Si", 0.501, 0.501, 0.0914], ["Si", 0.747, 0.7536, 0.0907], ["Si", 0.1154, 0.3741, 0.0463], ["Si", 0.3677, 0.1291, 0.0459], ["Si", 0.1185, 0.874, 0.0427], ["Si", 0.3817, 0.6224, 0.0437], ["Si", 0.6208, 0.3728, 0.0468], ["Si", 0.8703, 0.1306, 0.0396], ["Si", 0.6239, 0.8694, 0.0419], ["Si", 0.8721, 0.6289, 0.0475], ["Si", 0.9567, 0.2995, 0.9969], ["Si", 0.2485, 0.0007, 0.0004], ["Si", 0.9686, 0.7682, 0.9984], ["Si", 0.291, 0.4489, 0.0116], ["Si", 0.4526, 0.2938, 0.0062], ["Si", 0.7628, 0.9798, 0.9962], ["Si", 0.5474, 0.6997, 0.9985], ["Si", 0.7491, 0.4997, 0.0038], ["N", 0.9589, 0.1649, 0.606], ["O", 0.4659, 0.2755, 0.9522], ["Zr", 0.3836, 0.8648, 0.9175], ["O", 0.2552, 0.7955, 0.7125], ["Zr", 0.293, 0.9862, 0.5207], ["Zr", 0.6128, 0.4001, 0.8494], ["N", 0.6509, 0.5962, 0.977], ["O", 0.8687, 0.8757, 0.984], ["N", 0.447, 0.9055, 0.6743], ["O", 0.8987, 0.267, 0.7668], ["Zr", 0.6127, 0.0694, 0.78], ["Zr", 0.62, 0.6448, 0.9036], ["N", 0.8467, 0.5455, 0.7699], ["Zr", 0.6821, 0.6458, 0.7753], ["Zr", 0.3368, 0.1314, 0.843], ["O", 0.4413, 0.4305, 0.8118], ["Zr", 0.3889, 0.8903, 0.7528], ["O", 0.1989, 0.9029, 0.7825], ["O", 0.7385, 0.2647, 0.882], ["Zr", 0.0297, 0.5566, 0.8039], ["O", 0.0445, 0.7552, 0.8471], ["O", 0.9503, 0.7243, 0.6471], ["Zr", 0.7801, 0.5332, 0.5335], ["N", 0.6082, 0.5927, 0.8314], ["O", 0.0204, 0.6921, 0.956], ["Zr", 0.13, 0.947, 0.7199], ["O", 0.2968, 0.0441, 0.7201], ["N", 0.7879, 0.0475, 0.7595], ["O", 0.3036, 0.2299, 0.7853], ["Zr", 0.4465, 0.4405, 0.5501], ["Zr", 0.7715, 0.1043, 0.631], ["O", 0.0064, 0.2625, 0.947], ["O", 0.2732, 0.6102, 0.6647], ["Zr", 0.0411, 0.9916, 0.6013], ["O", 0.8775, 0.9205, 0.5959], ["O", 0.7437, 0.7746, 0.9027], ["O", 0.5193, 0.1772, 0.7278], ["Al", 0.8537, 0.8911, 0.7665], ["O", 0.0761, 0.6073, 0.7359], ["O", 0.9495, 0.9989, 0.8992], ["O", 0.9696, 0.2426, 0.8634], ["Zr", 0.825, 0.8939, 0.8654], ["O", 0.217, 0.6067, 0.8021], ["Zr", 0.9216, 0.6613, 0.7051], ["O", 0.2378, 0.2445, 0.8861], ["O", 0.2703, 0.4776, 0.5396], ["O", 0.3831, 0.0165, 0.5768], ["O", 0.4526, 0.7531, 0.8684], ["O", 0.5557, 0.662, 0.6894], ["O", 0.8677, 0.8681, 0.4653], ["O", 0.4817, 0.2657, 0.5454], ["O", 0.0468, 0.1144, 0.7261], ["O", 0.5012, 0.7458, 0.9493], ["O", 0.3239, 0.2382, 0.651], ["Zr", 0.4268, 0.1053, 0.6736], ["Zr", 0.5436, 0.1074, 0.5603], ["Zr", 0.3938, 0.6076, 0.8338], ["O", 0.2563, 0.1456, 0.4878], ["O", 0.0893, 0.3933, 0.7904], ["O", 0.6938, 0.0403, 0.9528], ["Zr", 0.6301, 0.839, 0.6841], ["O", 0.6882, 0.7513, 0.6245], ["Al", 0.8852, 0.1462, 0.726], ["O", 0.1336, 0.6378, 0.4636], ["O", 0.0938, 0.3394, 0.6865], ["O", 0.5249, 0.5148, 0.4944], ["O", 0.171, 0.0669, 0.9611], ["O", 0.9965, 0.5144, 0.8724], ["Zr", 0.8375, 0.1709, 0.8246], ["O", 0.4224, 0.7196, 0.6018], ["O", 0.1113, 0.4359, 0.6122], ["Zr", 0.9521, 0.3469, 0.6409], ["O", 0.1561, 0.9248, 0.6493], ["N", 0.8525, 0.4065, 0.976], ["O", 0.7877, 0.315, 0.4925], ["O", 0.732, 0.1311, 0.5622], ["Al", 0.0989, 0.9055, 0.8282], ["O", 0.888, 0.3946, 0.5737], ["Zr", 0.5486, 0.6135, 0.6263], ["O", 0.5757, 0.1174, 0.6279], ["Zr", 0.0809, 0.1233, 0.9066], ["O", 0.578, 0.9016, 0.7494], ["N", 0.3049, 0.42, 0.7235], ["O", 0.4426, 0.0302, 0.8941], ["Zr", 0.0918, 0.4507, 0.5464], ["N", 0.8211, 0.2386, 0.68], ["O", 0.7832, 0.7952, 0.8077], ["Zr", 0.902, 0.2169, 0.5396], ["O", 0.9629, 0.5104, 0.4967], ["O", 0.7686, 0.7641, 0.7252], ["O", 0.295, 0.8208, 0.4884], ["O", 0.2638, 0.5456, 0.8818], ["O", 0.7399, 0.4918, 0.8926], ["O", 0.6269, 0.519, 0.5725], ["Zr", 0.2641, 0.6146, 0.7356], ["O", 0.982, 0.843, 0.7344], ["Zr", 0.3437, 0.3835, 0.9094], ["Zr", 0.3122, 0.7991, 0.6465], ["O", 0.4881, 0.0033, 0.5001], ["O", 0.9527, 0.073, 0.4993], ["O", 0.4349, 0.0149, 0.8024], ["O", 0.3574, 0.9146, 0.9811], ["O", 0.612, 0.4552, 0.7421], ["O", 0.1831, 0.0231, 0.858], ["O", 0.8622, 0.486, 0.6797], ["O", 0.3749, 0.3592, 0.4616], ["O", 0.7352, 0.6616, 0.4865], ["Zr", 0.8877, 0.3839, 0.9048], ["O", 0.9511, 0.9709, 0.8134], ["O", 0.7579, 0.9698, 0.6719], ["O", 0.4883, 0.2463, 0.8643], ["O", 0.4123, 0.7014, 0.7709], ["N", 0.6981, 0.0385, 0.8486], ["O", 0.6727, 0.265, 0.7975], ["Zr", 0.7838, 0.3917, 0.7334], ["O", 0.4927, 0.4873, 0.8947], ["O", 0.1363, 0.949, 0.5501], ["O", 0.4287, 0.4591, 0.6181], ["O", 0.0721, 0.2876, 0.5269], ["O", 0.8644, 0.6552, 0.5655], ["O", 0.2516, 0.4566, 0.9594], ["Al", 0.8428, 0.7644, 0.6067], ["Zr", 0.1515, 0.2816, 0.7469], ["Zr", 0.1154, 0.6576, 0.9004], ["O", 0.636, 0.1409, 0.4622], ["Zr", 0.6069, 0.1239, 0.901], ["O", 0.2191, 0.8024, 0.9087], ["Zr", 0.2654, 0.4171, 0.6531], ["Zr", 0.4512, 0.3448, 0.7546]]}, "definitions": "The barrier for holes is the channel's valence edge less the insulator's, and that for electrons is the insulator's conduction edge less the channel's. By our own rule, the glass's valence edge passes over one filled level for every 20 anions, which in oxides usually puts it 0.2 to 0.7 eV under the highest, and with nitrogen can put it further. Its conduction edge passes over up to as many empty levels that are spread over fewer than ten atoms.", "run_times": ["r²SCAN and HSE06 on the channel's crystal in our DFT code (8 atoms): 26 s on 16 vCPUs (Intel Xeon).", "melt, quench and vibrations of the glass with PET-MAD, 6 runs (103 atoms): 1,138 to 2,050 s each on 4 vCPUs (AMD EPYC, Intel Xeon).", "r²SCAN relaxation of the glass in our DFT code, 6 runs (103 atoms): 181 to 484 s each on 16 vCPUs (AMD EPYC, Intel Xeon).", "levels of the glass in our DFT code, once with HSE06 and twice with dielectric-dependent PBE0, 6 runs (103 atoms): 314 to 489 s each on 16 vCPUs (Intel Xeon).", "melt and quench of the insulator on the channel with PET-MAD, 10 runs (217 atoms): 879 to 1,432 s each on 16 vCPUs (AMD EPYC).", "r²SCAN relaxation of the stack in our DFT code, 10 runs (217 atoms): 116 to 208 s each on 16 vCPUs (AMD EPYC, Intel Xeon)."]}